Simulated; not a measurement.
{"formula": "RbCuZrS3", "space_group": "Cmcm", "property": "the gap in a hybrid made for molecules, with unscreened exchange at long range", "method": {"name": "a long-range corrected hybrid, starting from the crystal as relaxed in r²SCAN", "program": "dft", "settings": {"hybrid": "CAM-B3LYP"}, "run_in": "CAM-B3LYP", "as_run": ["The DFT code calculated the crystal as relaxed in r²SCAN, with no atom moved, in CAM-B3LYP, which has 19% exact exchange at short range and 65% at long range, with parameters fitted to molecules."], "in_general": "CAM-B3LYP (Yanai et al., 2004) and LC-ωPBE (Vydrov and Scuseria, 2006) lack a crystal's screening. Spin–orbit coupling and zero-point motion are left out. Allowing for those, in our tests CAM-B3LYP's gaps were 1 to 3 eV too wide in semiconductors and main-group oxides, and LC-ωPBE's 4 to 5, reaching 5 and 7 with partly filled d shells. CAM-B3LYP was within about 1 eV in alkali halides and alkaline-earth fluorides. The DFT code gives the levels and the moments. Our own scripts find the band edges, taking levels between the k-mesh's points from a like hybrid of shorter range."}, "notes": ["The DFT code calculated the crystal as relaxed in r²SCAN, with no atom moved, in CAM-B3LYP, which has 19% exact exchange at short range and 65% at long range, with parameters fitted to molecules."], "structure": {"cell": {"a": 3.767, "b": 14.742, "c": 9.83}, "sites": [["Rb", "4c", 0, 0.2571, 0.25], ["Cu", "4c", 0, 0.5345, 0.25], ["Zr", "4a", 0, 0, 0], ["S", "4c", 0, 0.9416, 0.25], ["S", "8f", 0, 0.3841, 0.553]], "relaxed_in": "r²SCAN", "starting_structure": "a calculated one from the Alexandria database"}, "values": {"band_gap_by_CAM-B3LYP_in_eV": 4.17}, "notes_on_the_results": {"notes": ["Band gap (CAM-B3LYP): 4.17 eV, direct, at Γ. r²SCAN's own gap is 0.85 eV, and direct."]}, "run_times": {"this_calculation": ["CAM-B3LYP single point (12 atoms, 81 k-points): 67 s on 16 vCPUs (AMD EPYC).", "The DFT code, double-range-separated hybrid single point with band energies (12 atoms, 81 k-points, bands at 5 k-points): 4.9 min on 16 vCPUs (Intel Xeon).", "Together these used 96 vCPU-minutes."]}}